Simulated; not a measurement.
{"formula": "SrP2TeO8", "space_group": "P2_1/c", "property": "refractive index and optical absorption", "method": {"name": "r²SCAN by independent particles, moved to HSE06's gap, without excitons, local fields, phonons or spin–orbit coupling", "program": "dft", "known_error": "In our tests on 54 crystals with direct gaps over 1.2 eV, it missed the refractive index measured below the gap by 3% on average, while Abbe numbers were about a quarter too high, and absorption near the edge was often only half the measured."}, "notes": ["If p, d or f levels of Te form a band edge, spin–orbit coupling mixes them, which can brighten a weak or forbidden transition, though not one that parity forbids, and can shrink the spread between polarisations.", "Coordinates of k are in the reciprocal axes of the conventional cell.", "The remaining notes are on the crystal's structure and ground state.", "The gap in r²SCAN is typically 20 to 30% too narrow, by our tests.", "With spin–orbit coupling a gap in r²SCAN is usually too narrow, so it needn't be nearer the real one than the gap without."], "caution": "Some of these results are doubtful; see the notes after them.", "values": {"refractive_index_at_long_wavelengths": 1.78, "electronic_permittivity": 3.17, "refractive_index_at_589_nm": 1.81, "refractive_index_at_589_nm_by_polarisation": {"at 32° from c": 1.75, "along b": 1.8, "at 37° from a": 1.86}, "birefringence_at_long_wavelengths": 0.103, "birefringence_at_589_nm": 0.111, "abbe_number": 44, "onset_of_direct_absorption_at_1_per_μm_eV": 5.95, "onset_above_band_gap_eV": 0.14, "onset_of_direct_absorption_at_10_per_μm_eV": 6.26, "direct_absorption_at_589_nm_per_μm": 0, "efficiency_of_an_ideal_solar_cell_0.5_μm_thick_by_direct_absorption_percent": 0.0}, "structure": {"cell": {"a": 10.566, "b": 7.234, "c": 8.355, "beta": 95.41}, "sites": [["Sr", "4e", 0.0906, 0.1614, 0.3151], ["P", "4e", 0.1493, 0.6643, 0.4636], ["P", "4e", 0.3499, 0.1163, 0.5677], ["Te", "4e", 0.3752, 0.677, 0.7524], ["O", "4e", 0.0657, 0.6661, 0.9436], ["O", "4e", 0.0932, 0.5032, 0.3681], ["O", "4e", 0.182, 0.6237, 0.6471], ["O", "4e", 0.2291, 0.2118, 0.5975], ["O", "4e", 0.2906, 0.7021, 0.4175], ["O", "4e", 0.3359, 0.0557, 0.387], ["O", "4e", 0.387, 0.5489, 0.1791], ["O", "4e", 0.4691, 0.2536, 0.0898]], "relaxed_in": "r²SCAN", "starting_structure": "a calculated one from the Open Quantum Materials Database"}, "ground_state": {"method": "r²SCAN", "program": "dft", "energy_above_hull_meV_per_atom": 0, "magnetic_order": "none"}, "notes_on_the_results": {"notes": ["Every transition is moved up by 1.01 eV, which makes the least direct gap 5.81 eV, as in HSE06. That is also its band gap.", "The transition across r²SCAN's least direct gap, at the zone-boundary point k = (0.5, 0, 0), is forbidden or nearly so: its Kane energy 2|p|²/m is under 0.01 eV. The first transition at that point whose mean Kane energy is 1 eV or more lies 0.82 eV higher.", "Some polarisation reaches 1 per μm at 5.91 eV, and at 6.15 eV all of them do, a spread of 0.24 eV. The first polarisation lies along b and the last at 27° from c, 90° apart.", "Up to 13 eV, the mean ε₂, smoothed by 0.1 eV, has peaks of 3.7 at 6.7 eV, 3.4 at 7.5 eV and 3.1 at 12.2 eV.", "Spin–orbit coupling, which is left out, narrows the least direct gap by 0.13 eV, and may move the onsets by as much.", "The onsets share the error of HSE06's gap. In our tests on crystals other than halides to which it gave 4 to 6 eV, HSE06 missed 14 measured band gaps by 0.4 eV on average, nearly always too narrow, and 28 edges of absorption by as much, either way.", "The remaining notes are on the crystal's structure and ground state.", "The ground state's band edges weren't searched for again with spin–orbit coupling, so its gap with that may be too wide."]}, "run_times": {"this_property": ["HSE06 single point with band energies (48 atoms, 12 k-points, bands at 6 k-points): 46 s on 16 vCPUs (AMD EPYC).", "r²SCAN single point with independent-particle optics (48 atoms, 36 k-points, 18-point k-mesh for the optics, 326 bands, k·p interpolation between the k-points): 64 s on 16 vCPUs (AMD EPYC).", "r²SCAN single point with independent-particle optics (48 atoms, 36 k-points, 1 k-point for the optics, 108 empty bands): 32 s on 16 vCPUs (AMD EPYC).", "Together these used 38 vCPU-minutes."]}}